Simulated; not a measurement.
{"formula": "Sr3Mg3In8", "space_group": "Immm", "property": "electron–phonon coupling and superconductivity", "method": {"name": "Harmonic phonons and their coupling to the electrons by linear response in r²SCAN, without spin–orbit coupling, and then the isotropic Eliashberg equations, with an assumed μ* of 0.13, the conventional value (arXiv:cond-mat/9604124), which we take at the phonons' root mean square energy", "program": "dft", "known_error": "In our tests on 39 superconductors it gave 0.3 to 5.5 times the measured transition temperature, and typically 1.3 times, on 20 its λ was typically 1.5 times the value inferred from experiment, and a few metals that hardly superconduct, or don't, got transitions of up to 12 K."}, "notes": ["The mesh of phonons stands for a supercell 14 Å wide. The electrons' smearing of 0.4 eV, with which the phonons were calculated, can hide a weak charge-density wave. For the sums over the Fermi surface, the phonons and their coupling were interpolated onto a much denser mesh.", "A transition temperature of zero means that none was found down to 0.1 K.", "Our own script gets the gap at 0 K, which is Δ and not 2Δ, from the isotropic transition by Mitrović's fit, the coherence length from that gap, and the penetration depth from λ and the plasma energy, as means over directions for a crystal without defects."], "caution": "Some of these results are doubtful; see the notes after them.", "structure": {"cell": {"a": 4.864, "b": 10.903, "c": 14.477}, "sites": [["Sr", "2a", 0, 0, 0], ["Sr", "4i", 0, 0, 0.2967], ["Mg", "2d", 0.5, 0, 0.5], ["Mg", "4h", 0, 0.1882, 0.5], ["In", "8l", 0, 0.2864, 0.1401], ["In", "8l", 0, 0.3657, 0.3429]], "relaxed_in": "r²SCAN", "starting_structure": "a calculated one from the Alexandria database"}, "values": {"electron_phonon_coupling_lambda": 0.38, "lambda_by_the_element_that_moves": {"Sr": 0.07, "Mg": 0.05, "In": 0.26}, "three_lowest_branches_share_of_lambda_percent": 21, "most_strongly_coupled_share_of_the_zone_that_gives_half_of_lambda_percent": 44, "superconducting_temperature_K": 0.12, "superconducting_temperature_at_other_mu_star_K": {"0.10": 0.31, "0.16": 0}, "superconducting_temperature_anisotropic_K": 0.15, "superconducting_temperature_by_mcmillans_formula_K": 0.14, "superconducting_temperature_by_allen_and_dynes_formula_K": 0.14, "superconducting_gap_meV": 0.018, "london_penetration_depth_nm": 64, "coherence_length_nm": 5400, "sommerfeld_coefficient_with_phonon_enhancement_mJ_per_K2_per_mol_of_formula_units": 15, "states_of_both_spins_at_fermi_level_per_eV_per_atom": 0.33, "plasma_energy_eV": 3.6, "root_mean_square_fermi_speed_1e6_m_per_s": 0.65, "coupling_weighted_logarithmic_mean_phonon_energy_meV": 9.6, "coupling_weighted_root_mean_square_phonon_energy_meV": 13, "lambda_times_mean_square_phonon_energy_meV2": 61, "phonon_energy_below_which_half_of_lambda_lies_meV": 9.5, "highest_phonon_energy_meV": 28}, "ground_state": {"method": "r²SCAN", "program": "dft", "energy_above_hull_meV_per_atom": 13, "magnetic_order": "none"}, "notes_on_the_results": {"notes": ["The anisotropic transition temperature is from equations that let the gap vary over the Fermi surface, and follow the density of states away from the Fermi level. At a quarter of that temperature, the middle 90% of the states at the Fermi level have gaps of 0.015 to 0.027 meV, a spread of 60% of their mean. With a transition under 1 K, that spread is unsure, and isn't among the values.", "With an eighth of the points on the mesh for the Fermi surface, λ comes out within 1%, and the transition within 0.1 K. The full mesh's density of states is within 3% of the converged one. The phonons' own mesh wasn't refined. The phonons were calculated directly at none of the wavevectors that would double the primitive cell, so an instability there could be missed."]}, "run_times": {"this_property": ["r²SCAN single point (14 atoms, 45 k-points): 19 s on 4 vCPUs (Intel Xeon).", "r²SCAN single point (14 atoms, 288 k-points): 19 s on 16 vCPUs (Intel Xeon).", "r²SCAN relaxation, 2 runs (14 atoms): 9 s (96 k-points, 5 steps) and 19 s (288 k-points, 4 steps) on 16 vCPUs.", "r²SCAN DFPT electron–phonon coupling with its ground state, Boltzmann resistivity and Eliashberg equations (14 atoms, 72 k-points, 9-point q-mesh, 1,944-point fine k- and q-mesh): 61 min on 60 vCPUs (Intel Xeon).", "Together these used 61 vCPU-hours."]}}